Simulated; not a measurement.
{"formula": "YSc3Au4", "space_group": "R-3m", "property": "orbital make-up of the electronic states", "method": {"name": "r²SCAN, with Löwdin's projections of the states", "program": "our DFT code", "known_error": "In our tests on 61 crystals, our DFT code and VASP agreed within 0.05 eV on a centre and 1 point on a share nine times in ten, but another choice of orbitals often changes a share by 10 to 60% of itself, and typically moves a centre by 0.1 eV, or by 0.3 for an early metal's d and 0.7 for a metal's p."}, "notes": ["Our DFT code projects the states on free atoms' orbitals, made orthogonal by Löwdin's method, and our own script averages over energy, so counts and shares are approximate.", "A shell's centre is the mean energy of the middle 80% of its filled states, over all its element's atoms, and its marks are the means around their 10% and 90% points. Its count includes its share of the bonds, so a formally empty shell has one too.", "Energies are from the Fermi level, and states are counted down to −12 eV, or −17 for Y 4d and Sc 3d. A shell may have gaps between its marks, so its centre is a mean and needn't be a level. Weight in a distant band can pull a mark far out, and the centre too.", "Densities of states are of both spins, and are converged to about 5%, except beside narrow peaks and in dips. Those at the Fermi level are averaged over about 0.1 eV, so beside a steep edge they take in its tail.", "The rest of the states lies in shells that aren't named, such as most elements' outer s, or in no orbital, as between the atoms. Most metals' empty p shells aren't projected on, so their neighbours' counts and shares take in part of that weight.", "The d shells of Y and Sc are wide enough to take in part of the neighbours' states, so their weight in the filled states and at the Fermi level can be too high.", "These states are calculated without spin–orbit coupling, which would split Au 5d."], "structure": {"cell": {"a": 4.808, "c": 24.47}, "sites": [["Y", "3a", 0, 0, 0], ["Sc", "3b", 0, 0, 0.5], ["Sc", "6c", 0, 0, 0.2469], ["Au", "6c", 0, 0, 0.1265], ["Au", "6c", 0, 0, 0.3856]], "relaxed_in": "r²SCAN", "starting_structure": "a calculated one from the Alexandria database"}, "values": {"filled_shells": {"Y 4d": {"electrons_per_atom": 2.3, "centre_eV": -2.59, "lower_mark_eV": -5.9, "upper_mark_eV": -0.3}, "Sc 3d": {"electrons_per_atom": 1.8, "centre_eV": -2.43, "lower_mark_eV": -5.8, "upper_mark_eV": -0.3}, "Au 5d": {"electrons_per_atom": 9.6, "centre_eV": -5.18, "lower_mark_eV": -5.9, "upper_mark_eV": -4.1}}, "states_at_the_fermi_level_per_eV_per_atom": 0.56, "mean_states_per_eV_per_atom_in_ranges_from_the_fermi_level": {"−1.5 to 0 eV": 0.56, "−0.3 to 0 eV": 0.58, "0 to 0.3 eV": 0.6, "0 to 1.5 eV": 1.08}, "shares_at_the_fermi_level_percent": {"Sc 3d": 48, "Y 4d": 18, "Au 5d": 7, "the rest": 27}, "states_at_the_fermi_level_per_eV_per_atom_of_its_element": {"Y 4d": 0.79, "Sc 3d": 0.7, "Au 5d": 0.083}}, "ground_state": {"method": "r²SCAN", "program": "our DFT code", "energy_above_hull_meV_per_atom": 24, "magnetic_order": "none"}, "notes_on_the_results": {"notes": ["Within 1.5 eV of the Fermi level the density of states, per eV and atom and averaged over about 0.1 eV, is highest (1.56) at +0.75 eV. It stays above half of that from +0.28 to +0.97 eV. Within 1.5 eV of the Fermi level it is lowest (0.32) at the lower end of that range."]}, "run_times": {"this_property": ["Our DFT code, r²SCAN single point with density of states (8 atoms, 9×9×9 k-mesh, 16×16×16 k-mesh for the density of states): 33 s on 16 vCPUs (AMD EPYC)."]}}